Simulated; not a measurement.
{"formula": "LiSrRu2O8", "space_group": "C2/m", "property": "band gap", "method": {"name": "HSE06, without phonons or spin–orbit coupling", "program": "dft", "known_error": "In our tests HSE06 and r²SCAN disagreed on which magnets are half-metals, as on Co₂MnSi and Co₂FeSi, and we have no test of one spin's gap against measurement."}, "notes": ["HSE06 exaggerates a metal's splitting of the spins, and can make a half-metal of one that really has no such gap, or no moments.", "The calculation keeps the crystal's symmetry, so it could miss a gap that needs orbitals or charges to order, or atoms to pair.", "Spin–orbit coupling, which is left out, can open a gap in a partly filled 4d or 5d shell.", "An atomic sphere holds only a third to three quarters of a 4d or 5d ion's spin.", "The remaining notes are on the crystal's structure and ground state.", "Without a U, r²SCAN can turn an insulating oxide or halide with moments into a metal.", "r²SCAN can give a metal moments that are too large, or that the real one lacks, and can choose the wrong order."], "caution": "The crystal's structure or ground state is in some doubt; see the notes after the results.", "structure": {"cell": {"a": 8.332, "b": 5.833, "c": 7.346, "beta": 94.36}, "sites": [["Li", "2a", 0, 0, 0], ["Sr", "2c", 0, 0, 0.5], ["Ru", "4i", 0.3778, 0, 0.2206], ["O", "4i", 0.2429, 0, 0.0325], ["O", "4i", 0.2976, 0, 0.4351], ["O", "8j", 0.0072, 0.2478, 0.7833]], "relaxed_in": "r²SCAN", "starting_structure": "a calculated one from the Alexandria database"}, "values": {"band_gap_eV": 0.0, "gap_of_one_spin_eV": 3.62, "sizes_of_the_largest_moments_within_atomic_spheres_μB": {"Ru": 0.61, "O": 0.13}}, "ground_state": {"method": "r²SCAN", "program": "dft", "energy_above_hull_meV_per_atom": 96, "band_gap_eV": 0.0, "magnetic_order": "ferromagnetic", "kind_of_order_is_decided_in_this_method": false}, "notes_on_the_results": {"notes": ["It is a half-metal in HSE06: the minority spin has a gap of 3.62 eV, with the Fermi level about 2.4 eV above the gap's lower edge.", "In r²SCAN it is a half-metal too.", "The remaining notes are on the crystal's structure and ground state.", "The magnetic order is undecided, since the lowest states are too close to rank with confidence.", "The ground state leaves out spin–orbit coupling, which is strong on Ru, and can change or remove the moments, and with them the order and any gap."]}, "run_times": {"this_property": ["HSE06 single point with band energies, 2 runs (12 atoms, 108 k-points, bands at 13 k-points, spin-polarised): 59 to 70 s each on 16 vCPUs (Intel Xeon).", "PBEsol+U single point, 4 runs (12 atoms, 18 k-points, spin-polarised): 7 to 10 s each on 4 vCPUs (Intel Xeon), summing to 33 s.", "PBEsol+U search for the lowest filling of the orbitals (12 atoms, 18 k-points, spin-polarised, light settings): 67 s on 4 vCPUs (Intel Xeon).", "Together these used 41 vCPU-minutes."]}}